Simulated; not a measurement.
{"step": "NH* + O* → OH* + N*", "face": "D0₂₃-ZrAl₃(110)", "about": "Part of a network of reactions for the thermal atomic layer deposition of ZrAl3 on itself. The slab was cut from the crystal at rev-vdW-DF2's lattice (a = 4.007, c = 17.296 Å), and is 8.6 Å thick, with its lowest 57% of atoms held and Al outermost. In rev-vdW-DF2 it had the lowest surface energy of 26 endings of 5 low-index faces that aren't polar, each in its smallest cell, at chemical potentials midway between those of the film's equilibria with its two neighbouring solids. In rev-vdW-DF2's tests of this slab with Cl, CO and an adatom, a finer k-mesh than the energies' moved an energy of adsorption by up to 0.03 eV (1.9%), a wider cell (where the site was the same) by 0.01 eV (0.7%), and more held layers by 0.05 eV (3.6%), where the percentages are of those energies' mean size. The film is taken to be this form of the crystal, though it may grow in another, or be amorphous.", "method": "Plane-wave PAW DFT in our DFT code. rev-vdW-DF2 made the structures and vibrations, from starts that learned potentials proposed, and r²SCAN+rVV10, optB88-vdW and RPBE are single points on those structures. optB88-vdW is close kin to rev-vdW-DF2, so their agreement shows little, and RPBE has no dispersion, so it binds large fragments too weakly. A star marks what is adsorbed. Each fragment is alone in its cell on a clean face, where a film that grows is crowded and rough. Energies are electronic, with no zero-point energy unless they say so. The slab is Al66Zr18, with its lowest 48 atoms held, in a cell of 1.47 nm² by 22.5 Å, with a dipole correction. Its k-mesh is 2×2 shifted for structures and 3×3 shifted for energies, which are extrapolated from a Gaussian smearing of 0.2 eV. Each energy had a search for lower electronic states. rev-vdW-DF2's also tested for a magnet, and the other methods have spin only where it found one. Wavenumbers are with the slab held still, so by the reduced mass the stretch of a bond to one of its atoms is too low, by up to about half where that atom is much the lighter. Reactants and products are each at their lowest found, and apart, from runs that aren't among those timed here. Atoms count as bonded within 1.22 times the sum of their covalent radii plus 0.1 Å, and hollows of different stacking aren't told apart.", "search": "The learned potential PET-MAD began 18 scans and 40 guesses with the bonds half made, and refined the lowest, which it also tried at 24 other places. Another learned potential climbed from 32 copies of the lowest tops. DFT tried 2 of the lowest paths, and a lower one may exist. Moves between sites and conformers are taken to be faster than the step. One calculator jumped between all these structures, which is the likely cause of any warning on its trajectory's energy.", "known_errors": ["Against 15 barriers of small molecules on Ru, Rh, Ir and NiAl, derived from measurements (three are those of functionals that match molecular beams, one of them RPBE), the mean absolute error was 0.41 eV (46% of the mean size) in rev-vdW-DF2, 0.50 (55%) in r²SCAN+rVV10, 0.35 (39%) in optB88-vdW and 0.16 (18%) in RPBE. On average rev-vdW-DF2 put the 7 from the gas 0.56 eV (77%) too low, the 5 splittings on the surface 0.29 eV (31%) too low and the 3 recombinations 0.28 eV (22%) too high. In rev-vdW-DF2, 29 differences between them of over 0.2 eV (0.87 on average) were 58% off, and 86% had the right sign. So rev-vdW-DF2 missed our pass mark (0.2 eV and 25%, with differences under 50% off and 85% right in sign). RPBE met it. Trends between faces are barely tested. No measured case had a halogen, a precursor or a large ligand, or was on Mo or a silicide.", "A random 162 steps were searched again on PET-MAD alone, about three times as hard and from another seed. In rev-vdW-DF2 its top was over 0.1 eV lower (about 14% of a typical barrier) in 24, and that much higher in 11. Only 10 of the lower ones were converged saddles that lead to the products, and those were at most 0.5 eV lower.", "As a test of the program alone, VASP made r²SCAN+rVV10 single points on the same structures for 1099 steps of smaller fragments without spin. Its barriers differed from our DFT code's by a mean 0.004 eV (0.6% of their mean size), and by at most 0.03."], "outcome": "The top is a saddle that was converged on DFT's forces, with a negative curvature along its mode. DFT relaxations from its two sides gave the structures before and after it. Those could stop at 0.05 eV/Å, so either may be a shelf and no true minimum.", "top_above_the_reactants_eV": {"rev-vdW-DF2": 1.37, "r²SCAN+rVV10": 1.46, "optB88-vdW": 1.43, "RPBE": 1.35, "range": "0.11 eV, 8% of their mean size (0.09 eV without RPBE)"}, "reaction_energy_eV": {"rev-vdW-DF2": 0.71, "r²SCAN+rVV10": 0.69, "optB88-vdW": 0.76, "RPBE": 0.58, "range": "0.18 eV, 26% of their mean size (0.07 eV without RPBE)", "signs": "agree"}, "rates": {"about": "By transition-state theory, at kT/h over the highest in free energy of the top and the two sides, with no tunnelling, diffusion or count of equivalent paths. Where two fragments meet, a constant is per site, and is to be multiplied by both coverages. The adsorbate's atoms vibrate harmonically on a rigid slab, with imaginary modes and those under 50 cm⁻¹ raised to that, which understates the entropy of what is loosely bound.", "°C": [200, 300, 400], "forward": {"rev-vdW-DF2_zero_point_change_to_the_top_eV": -0.09, "rev-vdW-DF2_prefactor_over_the_top_at_300_°C_per_s": "7.0e+12", "log10_rate_constant_per_s": {"rev-vdW-DF2": [-0.7, 1.7, 3.3], "r²SCAN+rVV10": [-1.7, 0.8, 2.6], "optB88-vdW": [-1.4, 1.1, 2.9], "RPBE": [-0.5, 1.8, 3.5], "range": [1.2, 1.0, 0.9], "range_without_RPBE": [1.0, 0.9, 0.7]}}, "backward": {"rev-vdW-DF2_zero_point_change_to_the_top_eV": -0.08, "rev-vdW-DF2_prefactor_over_the_top_at_300_°C_per_s": "1.9e+12", "log10_rate_constant_per_s": {"rev-vdW-DF2": [6.1, 7.2, 7.9], "r²SCAN+rVV10": [4.9, 6.2, 7.1], "optB88-vdW": [6.0, 7.1, 7.8], "RPBE": [4.9, 6.2, 7.1], "range": [1.2, 1.0, 0.8], "range_without_RPBE": [1.2, 1.0, 0.8]}}}, "in_rev-vdW-DF2": {"apart": {"NH*": "N to 2 Al and 1 Zr", "O*": "O to 2 Al and 1 Zr", "N*": "N to 2 Al and 2 Zr", "OH*": "O to 2 Al"}, "along_the_path": {"before": {"eV_against_the_top_on_the_structures_mesh": -1.41, "parting_N1–H2_Å": 1.03, "forming_H2–O3_Å": 2.7, "bonded": "N to 2 Al and 1 Zr; O to 2 Al and 1 Zr"}, "top": {"eV_against_the_top_on_the_structures_mesh": 0.0, "parting_N1–H2_Å": 1.64, "forming_H2–O3_Å": 1.08, "bonded": "N to 2 Al and 1 Zr; O to 2 Al and 1 Zr"}, "after": {"eV_against_the_top_on_the_structures_mesh": -0.21, "parting_N1–H2_Å": 3.19, "forming_H2–O3_Å": 0.98, "bonded": "N to 2 Al and 2 Zr; O to 2 Al and 1 Zr"}}, "at_the_top": {"bonds_to_the_slab_Å": {"N1–Al(s)": [1.84, 1.84], "N1–Zr(s)": [2.3], "O3–Al(s)": [1.91, 1.91], "O3–Zr(s)": [2.54]}, "own_bonds_Å": {"H2–O3": 1.08}, "bader_charge_e": -3.05, "bader_charges_e": {"N1": -2.06, "H2": 0.57, "O3": -1.56}, "work_function_eV": {"clean": 4.21, "with_it": 4.23}, "d_band_centre_of_the_bonded_atoms_when_clean_eV": 1.24, "largest_move_of_a_slab_atom_Å": 0.24, "wavenumbers_cm-1": "266i 247 367 385 405 649 858 1187 1790", "structure_Å": "N1 0.00 0.00 0.57; H2 1.14 -1.12 0.90; O3 1.88 -1.85 0.58; Zr(s) 0.79 -0.77 -1.45; Al(s) 0.55 1.70 0.11; Al(s) -1.69 -0.58 0.11; Al(s) 3.50 -1.26 -0.25; Al(s) 1.32 -3.48 -0.25"}}, "run_times": ["a search for a fragment's poses with the learned potential PET-MAD (86 atoms): 77 s on 16 vCPUs (Intel Xeon).", "a search for a step's saddles with the learned potential PET-MAD (87 atoms): 385 s on 16 vCPUs (Intel Xeon).", "rev-vdW-DF2 search for a saddle and its ends in our DFT code, with the learned potential PET-MAD choosing the steps (87 atoms): 499 s on 16 vCPUs (AMD EPYC).", "rev-vdW-DF2 relaxation of a slab in our DFT code (84 atoms): 34 s on 16 vCPUs (Intel Xeon).", "rev-vdW-DF2 single point on a slab in our DFT code, with a search for lower electronic states, 3 runs (84 to 87 atoms): 20 to 526 s each on 16 vCPUs (AMD EPYC, Intel Xeon).", "r²SCAN+rVV10 single point on a slab in our DFT code, with a search for lower electronic states, 2 runs (84 to 87 atoms): 74 to 210 s each on 16 vCPUs (AMD EPYC, Intel Xeon).", "optB88-vdW single point on a slab in our DFT code, with a search for lower electronic states, 2 runs (84 to 87 atoms): 95 to 102 s each on 16 vCPUs (Intel Xeon).", "RPBE single point on a slab in our DFT code, with a search for lower electronic states, 2 runs (84 to 87 atoms): 25 to 46 s each on 16 vCPUs (AMD EPYC, Intel Xeon).", "searches for saddles and their ends with a learned potential, and not DFT (87 atoms): 24 s on one shared H100.", "rev-vdW-DF2 force constants of an adsorbate by finite differences in our DFT code (87 atoms): 191 s on 16 vCPUs (AMD EPYC)."]}